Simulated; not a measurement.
{"material": "amorphous Ti₀.₈La₀.₂O₁.₉ on monolayer MoS₂", "family": "amorphous insulators on monolayer channels", "design": {"channel": "MoS2", "host": "Ti", "guest": "La", "share": 0.2, "nitrogen": 0}, "what": "one periodic stack of amorphous Ti₀.₈La₀.₂O₁.₉ and monolayer MoS₂, with two interfaces", "formula": "La8Mo12Ti32H8O80S24", "method": "A stack is periodic, with one perfect trigonal prismatic sheet of 12 formula units between the two faces of a film of the insulator. The film was melted and quenched alone by the learned potential PET-MAD, with every mass set to 25 u, and four hydrogens on each face, which extra anions balance (two H₂O in an oxide). Restraints kept it within 21 Å, the anions apart, and each hydrogen on an anion near its face. That potential, with D3's dispersion, laid the sheet on the film and set the stack's height. Then r²SCAN+rVV10 relaxed its atoms for up to about eight steps at Γ, and r²SCAN at one other k-point lined up the sheet and the film's middle by the potentials at their atoms. The insulator's edges are medians over 6 cells of the glass alone, which PET-MAD quenched and r²SCAN relaxed. They are from PBE0 with 1/ε∞ of exact exchange, in one snapshot of PET-MAD's zero-point and 300 K vibrations. The sheet is cut from the 2H crystal, as r²SCAN+rVV10 relaxes that. Its edges are the free sheet's in HSE06, each moved as spin–orbit coupling moves r²SCAN's. The code is our DFT code, but for the crystal, the spin–orbit shifts and the glass's ε∞, which are VASP's.", "check_against_measurements": {"summary": "This method failed its check, against 20 barriers for holes by photoemission on MoS₂ and WS₂ of one or more layers. A change of insulator was 1.31 eV off (root mean square), where 0.5 was allowed and predicting no change gives 1.28. The values were 1.0 eV off, and the worst, one each of TiO₂ and ZnO, 2.5 eV. Three changes of channel on silica were 0.95 eV off, against 0.57. Six conduction edges by internal photoemission were from 0.4 eV too low to 1.4 eV too high. These figures are from before hydrogen was tethered to the anions in the melt. The channel's gap, which the barrier for electrons subtracts, is unchecked, as are the density, the permittivity and the bonds.", "properties": {}}, "caveats": ["The barriers rest on the dipoles of the film's faces, which the potential and the assumed amount of hydrogen set, and the standard errors leave that out. The potential feels no long-range field, and nothing keeps a film unpolarised. So a stack's barriers are for the film's middle, between faces whose own can differ by 2 eV. An insulator that is grown on a sheet may meet it quite differently, and its screening of the sheet's gap isn't included.", "A stack has a gap if r²SCAN gives it over 0.3 eV at its one k-point. The others are averaged in, and the mean is unsound if they are the majority.", "By our own rule, a cell is partly crystallised if its cations' strongest Bragg peak is over half a perfect crystal's. Glassy ones have 0.15 to 0.4 of it, and some lie between.", "The hybrid's gaps of these glasses can miss those of real films by about 2 eV either way. Silica's is 9.9 eV against a measured 8.9 (Afanas'ev and Stesmans, 2000).", "The quick quench leaves defects in some films, such as molecules of water, or silicon with under four anions."], "against_photoemission": "This very pair wasn't compared. In the check's TiO₂ on monolayer MoS₂, the barrier for holes is within 0.1 eV of one group's measured value. In the check's TiO₂ on multilayer MoS₂, the barrier for holes is 2.49 eV above one group's measured value. Those two groups' measurements conflict by about 2.5 eV, once the calculated change with thickness is allowed for. This design may miss by another amount.", "this_stack": {"electron_barrier_ev": 1.064, "hole_barrier_ev": 1.679, "r2scan_gap_at_one_k_point_ev": 2.121}, "mean_of_all_stacks": {"electron_barrier_ev": 1.113, "hole_barrier_ev": 1.63, "percent_with_a_gap": 100.0}, "partly_crystallised": false, "strongest_bragg_peak_of_the_cations": 0.28, "closest_pair_across_without_hydrogen": {"atoms": "S–O", "angstrom": 2.88}, "hydrogens_on_no_anion": 0, "oxygens_with_two_or_more_hydrogens": 1, "quench_ps": 14.7, "structure_from_learned_potential": {"lattice_angstrom": [[11.0, 0.0, 0.0], [-5.5, 9.526, 0.0], [0.0, 0.0, 25.284]], "sites_fractional": [["Mo", 0.1775, 0.6808, 0.0545], ["S", 0.8448, 0.3463, 0.9908], ["S", 0.8423, 0.3449, 0.1141], ["Mo", 0.3439, 0.012, 0.0531], ["S", 0.0123, 0.68, 0.9921], ["S", 0.0091, 0.6791, 0.1152], ["Mo", 0.1775, 0.178, 0.0533], ["S", 0.8448, 0.8452, 0.9914], ["S", 0.8431, 0.8454, 0.1144], ["Mo", 0.3445, 0.5128, 0.0534], ["S", 0.0117, 0.1797, 0.9923], ["S", 0.0099, 0.178, 0.1146], ["Mo", 0.5102, 0.8454, 0.0528], ["S", 0.1769, 0.5157, 0.9935], ["S", 0.1771, 0.5124, 0.1152], ["Mo", 0.5119, 0.3453, 0.0526], ["S", 0.1769, 0.0115, 0.9917], ["S", 0.1774, 0.0119, 0.1148], ["Mo", 0.677, 0.6787, 0.0527], ["S", 0.3444, 0.3453, 0.9921], ["S", 0.346, 0.3452, 0.1139], ["Mo", 0.8433, 0.0115, 0.0527], ["S", 0.51, 0.6784, 0.9913], ["S", 0.5114, 0.6799, 0.1144], ["Mo", 0.6767, 0.1784, 0.0523], ["S", 0.3427, 0.8448, 0.9919], ["S", 0.3458, 0.8476, 0.1151], ["Mo", 0.8437, 0.5124, 0.0528], ["S", 0.5097, 0.1779, 0.9911], ["S", 0.5113, 0.1791, 0.114], ["Mo", 0.0106, 0.8453, 0.0533], ["S", 0.6773, 0.5125, 0.9912], ["S", 0.6769, 0.5125, 0.1142], ["Mo", 0.0102, 0.3457, 0.0535], ["S", 0.6769, 0.0114, 0.9909], ["S", 0.6767, 0.0124, 0.1139], ["Ti", 0.6756, 0.4212, 0.5759], ["Ti", 0.3157, 0.5307, 0.6615], ["Ti", 0.0839, 0.625, 0.7036], ["O", 0.3646, 0.9253, 0.5902], ["Ti", 0.3451, 0.9871, 0.732], ["La", 0.436, 0.9339, 0.4789], ["O", 0.3558, 0.6981, 0.4423], ["O", 0.5567, 0.617, 0.5042], ["O", 0.8722, 0.5289, 0.5879], ["O", 0.0015, 0.7237, 0.6784], ["O", 0.8996, 0.8302, 0.4741], ["O", 0.6578, 0.3006, 0.6466], ["O", 0.867, 0.9385, 0.3651], ["O", 0.9285, 0.4348, 0.7008], ["O", 0.8455, 0.1564, 0.6792], ["O", 0.1185, 0.1065, 0.5001], ["Ti", 0.3008, 0.1924, 0.5214], ["O", 0.9129, 0.8551, 0.8067], ["O", 0.9963, 0.3389, 0.5844], ["Ti", 0.6878, 0.968, 0.5628], ["O", 0.1575, 0.6094, 0.6316], ["O", 0.0713, 0.8494, 0.5532], ["O", 0.1888, 0.1418, 0.8562], ["Ti", 0.492, 0.6992, 0.4007], ["Ti", 0.8216, 0.4323, 0.3905], ["O", 0.4215, 0.4994, 0.4006], ["O", 0.2609, 0.6392, 0.8384], ["O", 0.9323, 0.2368, 0.2795], ["Ti", 0.2264, 0.1699, 0.6543], ["O", 0.2728, 0.7977, 0.7182], ["O", 0.2052, 0.6567, 0.5354], ["O", 0.2643, 0.2352, 0.7239], ["O", 0.7185, 0.0159, 0.7849], ["O", 0.4936, 0.8, 0.5483], ["La", 0.7814, 0.1247, 0.3484], ["O", 0.0342, 0.3501, 0.8033], ["La", 0.9461, 0.2256, 0.4879], ["O", 0.1512, 0.3259, 0.6654], ["Ti", 0.6003, 0.088, 0.7905], ["Ti", 0.0292, 0.5164, 0.5716], ["O", 0.0772, 0.9145, 0.3969], ["La", 0.4878, 0.2296, 0.3477], ["Ti", 0.2364, 0.3578, 0.397], ["Ti", 0.4973, 0.106, 0.6192], ["O", 0.2304, 0.8061, 0.3365], ["Ti", 0.9329, 0.7671, 0.7433], ["O", 0.268, 0.2097, 0.3801], ["O", 0.4161, 0.7032, 0.3329], ["O", 0.551, 0.0595, 0.712], ["O", 0.5615, 0.538, 0.84], ["O", 0.4433, 0.5015, 0.6889], ["Ti", 0.3322, 0.749, 0.5931], ["O", 0.2004, 0.4083, 0.3334], ["O", 0.8221, 0.2797, 0.4205], ["Ti", 0.8497, 0.7909, 0.4054], ["O", 0.8907, 0.6525, 0.3791], ["O", 0.6335, 0.5496, 0.599], ["O", 0.3453, 0.0839, 0.6659], ["Ti", 0.151, 0.578, 0.4625], ["O", 0.2837, 0.3797, 0.7983], ["O", 0.6923, 0.814, 0.601], ["O", 0.6289, 0.0424, 0.6132], ["O", 0.3029, 0.0384, 0.4972], ["O", 0.2187, 0.543, 0.7288], ["O", 0.7528, 0.3391, 0.332], ["O", 0.396, 0.1477, 0.7786], ["Ti", 0.1514, 0.3426, 0.7506], ["O", 0.1716, 0.4205, 0.4558], ["Ti", 0.7648, 0.2744, 0.695], ["O", 0.15, 0.9427, 0.7508], ["O", 0.9831, 0.4657, 0.5001], ["O", 0.4232, 0.0245, 0.3962], ["O", 0.1845, 0.3947, 0.8974], ["O", 0.0336, 0.6516, 0.7699], ["O", 0.6771, 0.4596, 0.5069], ["O", 0.1599, 0.7789, 0.4547], ["Ti", 0.0962, 0.2434, 0.8518], ["O", 0.0462, 0.5531, 0.3988], ["Ti", 0.4289, 0.9023, 0.347], ["O", 0.3473, 0.5351, 0.5883], ["O", 0.4247, 0.9289, 0.7964], ["O", 0.429, 0.7345, 0.6532], ["Ti", 0.0943, 0.7454, 0.3855], ["O", 0.7048, 0.286, 0.7623], ["Ti", 0.5334, 0.6442, 0.5701], ["O", 0.6594, 0.6862, 0.4126], ["Ti", 0.2012, 0.1087, 0.7856], ["O", 0.2236, 0.3519, 0.2216], ["O", 0.4015, 0.3366, 0.4772], ["O", 0.0274, 0.1905, 0.399], ["La", 0.8914, 0.4552, 0.8183], ["O", 0.6392, 0.4106, 0.406], ["O", 0.9215, 0.112, 0.8754], ["La", 0.6464, 0.8829, 0.695], ["O", 0.298, 0.2464, 0.5916], ["O", 0.0431, 0.0571, 0.6427], ["Ti", 0.761, 0.6768, 0.8403], ["O", 0.771, 0.5993, 0.7722], ["Ti", 0.5671, 0.4877, 0.4567], ["O", 0.8837, 0.0761, 0.5708], ["O", 0.4999, 0.7303, 0.7629], ["O", 0.5751, 0.8975, 0.3909], ["O", 0.6662, 0.1947, 0.8541], ["O", 0.042, 0.1382, 0.7781], ["O", 0.0969, 0.1109, 0.2965], ["Ti", 0.0953, 0.9132, 0.4894], ["O", 0.8313, 0.8157, 0.7016], ["Ti", 0.106, 0.2781, 0.2794], ["O", 0.5194, 0.2169, 0.5638], ["Ti", 0.07, 0.0659, 0.366], ["O", 0.7207, 0.8229, 0.8649], ["O", 0.8394, 0.5987, 0.8748], ["La", 0.889, 0.778, 0.61], ["O", 0.452, 0.3213, 0.257], ["Ti", 0.343, 0.7227, 0.7767], ["La", 0.5044, 0.4066, 0.7583], ["Ti", 0.977, 0.192, 0.6295], ["O", 0.6894, 0.0424, 0.4994], ["Ti", 0.836, 0.9723, 0.8276], ["O", 0.5379, 0.0427, 0.3054], ["H", 0.5188, 0.3456, 0.2286], ["H", 0.3318, 0.6158, 0.3235], ["H", 0.2242, 0.4133, 0.1943], ["H", 0.3765, 0.3345, 0.2423], ["H", 0.2654, 0.4047, 0.9162], ["H", 0.6413, 0.1515, 0.8886], ["H", 0.2471, 0.5565, 0.8579], ["H", 0.5011, 0.5774, 0.845]]}, "structure_after_r2scan": {"lattice_angstrom": [[11.0, 0.0, 0.0], [-5.5, 9.526, 0.0], [0.0, 0.0, 25.284]], "sites_fractional": [["Mo", 0.2035, 0.7126, 0.0541], ["S", 0.8711, 0.3784, 0.9907], ["S", 0.8696, 0.3781, 0.1145], ["Mo", 0.3699, 0.045, 0.0533], ["S", 0.0379, 0.7124, 0.9914], ["S", 0.0354, 0.7113, 0.1151], ["Mo", 0.203, 0.2109, 0.0533], ["S", 0.8705, 0.878, 0.991], ["S", 0.8693, 0.8776, 0.1148], ["Mo", 0.3703, 0.5454, 0.0532], ["S", 0.0359, 0.2104, 0.9922], ["S", 0.0353, 0.21, 0.1149], ["Mo", 0.5362, 0.8781, 0.053], ["S", 0.2033, 0.5475, 0.9925], ["S", 0.2034, 0.5443, 0.1154], ["Mo", 0.5381, 0.3785, 0.0526], ["S", 0.2031, 0.0446, 0.9914], ["S", 0.2032, 0.0449, 0.1152], ["Mo", 0.7032, 0.7113, 0.0528], ["S", 0.3703, 0.3782, 0.9916], ["S", 0.372, 0.3782, 0.1141], ["Mo", 0.8693, 0.0439, 0.053], ["S", 0.5361, 0.7113, 0.991], ["S", 0.5371, 0.7119, 0.1147], ["Mo", 0.7037, 0.2114, 0.0527], ["S", 0.369, 0.878, 0.9915], ["S", 0.3709, 0.8793, 0.1153], ["Mo", 0.8703, 0.5451, 0.0527], ["S", 0.5365, 0.2108, 0.991], ["S", 0.5378, 0.2122, 0.1147], ["Mo", 0.0366, 0.8782, 0.0533], ["S", 0.7036, 0.5451, 0.9909], ["S", 0.7039, 0.5449, 0.1145], ["Mo", 0.0367, 0.378, 0.0533], ["S", 0.7029, 0.0441, 0.9909], ["S", 0.7031, 0.0449, 0.1146], ["Ti", 0.667, 0.4131, 0.5747], ["Ti", 0.31, 0.5217, 0.6616], ["Ti", 0.0747, 0.6148, 0.7041], ["O", 0.3546, 0.9191, 0.5918], ["Ti", 0.3387, 0.9789, 0.7333], ["La", 0.4308, 0.9259, 0.4777], ["O", 0.3468, 0.6896, 0.4423], ["O", 0.5482, 0.611, 0.5026], ["O", 0.8631, 0.5202, 0.5883], ["O", 0.9943, 0.7159, 0.6787], ["O", 0.8913, 0.8262, 0.4721], ["O", 0.6496, 0.2943, 0.6476], ["O", 0.8586, 0.9295, 0.3632], ["O", 0.9195, 0.4265, 0.7028], ["O", 0.8373, 0.1492, 0.6796], ["O", 0.1097, 0.0978, 0.4994], ["Ti", 0.2913, 0.1821, 0.5212], ["O", 0.9065, 0.8469, 0.8067], ["O", 0.99, 0.3328, 0.5862], ["Ti", 0.6804, 0.9603, 0.5629], ["O", 0.1492, 0.6018, 0.6321], ["O", 0.0591, 0.8362, 0.5515], ["O", 0.1857, 0.137, 0.8576], ["Ti", 0.4836, 0.6886, 0.4007], ["Ti", 0.812, 0.4223, 0.3902], ["O", 0.4101, 0.4906, 0.401], ["O", 0.2525, 0.6331, 0.8381], ["O", 0.9245, 0.2253, 0.278], ["Ti", 0.2186, 0.1637, 0.656], ["O", 0.2666, 0.7902, 0.7187], ["O", 0.1968, 0.6485, 0.536], ["O", 0.2555, 0.2257, 0.7267], ["O", 0.7137, 0.0071, 0.7858], ["O", 0.4841, 0.7937, 0.5491], ["La", 0.7737, 0.1163, 0.3481], ["O", 0.0286, 0.3429, 0.8048], ["La", 0.9401, 0.2177, 0.4884], ["O", 0.1462, 0.3167, 0.6663], ["Ti", 0.5966, 0.0807, 0.7914], ["Ti", 0.0208, 0.5088, 0.5716], ["O", 0.07, 0.9052, 0.3951], ["La", 0.4802, 0.2192, 0.3464], ["Ti", 0.2244, 0.3472, 0.3959], ["Ti", 0.4896, 0.0998, 0.6192], ["O", 0.2227, 0.7938, 0.3361], ["Ti", 0.9248, 0.7573, 0.7437], ["O", 0.259, 0.2012, 0.3799], ["O", 0.4106, 0.6943, 0.3323], ["O", 0.5504, 0.0559, 0.7131], ["O", 0.5551, 0.5246, 0.8403], ["O", 0.4346, 0.4885, 0.6895], ["Ti", 0.3224, 0.7426, 0.5939], ["O", 0.1916, 0.3978, 0.3318], ["O", 0.8128, 0.27, 0.4204], ["Ti", 0.8412, 0.7824, 0.4037], ["O", 0.8818, 0.6428, 0.3778], ["O", 0.6243, 0.5416, 0.5976], ["O", 0.3421, 0.0799, 0.6682], ["Ti", 0.1427, 0.5703, 0.4628], ["O", 0.2807, 0.3781, 0.7997], ["O", 0.6845, 0.8058, 0.6005], ["O", 0.6212, 0.0368, 0.6127], ["O", 0.2936, 0.0279, 0.4975], ["O", 0.2117, 0.5356, 0.7287], ["O", 0.7447, 0.3292, 0.3316], ["O", 0.3881, 0.1377, 0.7802], ["Ti", 0.1483, 0.3383, 0.7526], ["O", 0.1631, 0.4127, 0.4552], ["Ti", 0.7533, 0.2649, 0.6959], ["O", 0.1437, 0.9335, 0.7515], ["O", 0.9747, 0.4561, 0.5006], ["O", 0.4141, 0.0163, 0.3951], ["O", 0.1826, 0.3917, 0.8981], ["O", 0.0272, 0.6464, 0.7702], ["O", 0.6731, 0.4562, 0.506], ["O", 0.1493, 0.7689, 0.454], ["Ti", 0.091, 0.2359, 0.8535], ["O", 0.0371, 0.5433, 0.399], ["Ti", 0.4217, 0.8925, 0.3464], ["O", 0.3406, 0.5248, 0.5883], ["O", 0.4209, 0.9213, 0.7958], ["O", 0.4218, 0.725, 0.6528], ["Ti", 0.0852, 0.7343, 0.3844], ["O", 0.6932, 0.2799, 0.7633], ["Ti", 0.5248, 0.6371, 0.5691], ["O", 0.6505, 0.6748, 0.4109], ["Ti", 0.1937, 0.098, 0.7872], ["O", 0.2214, 0.3425, 0.2212], ["O", 0.3947, 0.3271, 0.4773], ["O", 0.0179, 0.1802, 0.3985], ["La", 0.885, 0.448, 0.8188], ["O", 0.6294, 0.3991, 0.4055], ["O", 0.9162, 0.1026, 0.8773], ["La", 0.6421, 0.8762, 0.6949], ["O", 0.2882, 0.2325, 0.592], ["O", 0.036, 0.0493, 0.6442], ["Ti", 0.7542, 0.6687, 0.8405], ["O", 0.7633, 0.5896, 0.7727], ["Ti", 0.5589, 0.4794, 0.4564], ["O", 0.8757, 0.0689, 0.572], ["O", 0.4939, 0.7228, 0.7624], ["O", 0.5661, 0.8895, 0.3907], ["O", 0.671, 0.1894, 0.8546], ["O", 0.0366, 0.1313, 0.7809], ["O", 0.0905, 0.1016, 0.2952], ["Ti", 0.0865, 0.9036, 0.4883], ["O", 0.8211, 0.8047, 0.7019], ["Ti", 0.0985, 0.2678, 0.278], ["O", 0.5142, 0.211, 0.5635], ["Ti", 0.0623, 0.0567, 0.3648], ["O", 0.7153, 0.8132, 0.8662], ["O", 0.8353, 0.5935, 0.875], ["La", 0.8802, 0.7667, 0.6101], ["O", 0.4312, 0.2877, 0.2538], ["Ti", 0.3371, 0.7155, 0.7765], ["La", 0.4996, 0.3948, 0.759], ["Ti", 0.9701, 0.185, 0.6304], ["O", 0.6823, 0.0322, 0.4992], ["Ti", 0.8308, 0.964, 0.829], ["O", 0.53, 0.0338, 0.3048], ["H", 0.4776, 0.2791, 0.2228], ["H", 0.3261, 0.6073, 0.3224], ["H", 0.2308, 0.4076, 0.194], ["H", 0.361, 0.311, 0.2401], ["H", 0.2686, 0.4047, 0.9138], ["H", 0.6664, 0.1441, 0.8879], ["H", 0.2408, 0.5524, 0.8587], ["H", 0.4885, 0.5559, 0.8468]]}, "definitions": "The barrier for holes is the channel's valence edge less the insulator's, and that for electrons is the insulator's conduction edge less the channel's. By our own rule, the glass's valence edge passes over one filled level for every 20 anions, which in oxides usually puts it 0.2 to 0.7 eV under the highest, and with nitrogen can put it further. Its conduction edge passes over up to as many empty levels that are spread over fewer than ten atoms.", "run_times": ["r²SCAN and HSE06 on the channel in our DFT code, 2 runs (3 to 12 atoms): 8 to 30 s each on 16 vCPUs (AMD EPYC, Intel Xeon).", "melt, quench and vibrations of the glass with PET-MAD, 6 runs (116 atoms): 938 to 2,749 s each on 4 vCPUs (AMD EPYC, Intel Xeon).", "r²SCAN relaxation of the glass in our DFT code, 6 runs (116 atoms): 180 to 1,814 s each on 16 vCPUs (AMD EPYC, Intel Xeon).", "levels of the glass in our DFT code, once with HSE06 and twice with dielectric-dependent PBE0, 6 runs (116 atoms): 400 to 1,444 s each on 16 vCPUs (AMD EPYC, Intel Xeon).", "melt and quench of the film with PET-MAD, 16 runs (128 atoms): 2,041 to 2,748 s each on 4 vCPUs (AMD EPYC).", "relaxation of the sheet on the film with PET-MAD and D3, 16 runs (164 atoms): 357 to 690 s each on 4 vCPUs (AMD EPYC).", "r²SCAN+rVV10 relaxation of the stack in our DFT code, 15 runs (164 atoms): 71 to 168 s each on 16 vCPUs (AMD EPYC, Intel Xeon).", "r²SCAN+rVV10 relaxation of the stack in our DFT code, with no result as it stopped with an error, 2 runs: 251 to 254 s each on 16 vCPUs (AMD EPYC)."]}